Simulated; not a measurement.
{"formula": "NdCrO4Cl", "space_group": "C2/m", "property": "band gap", "method": {"name": "HSE06, without phonons or spin–orbit coupling", "program": "our DFT code", "known_error": "We have no test on chromates, and in our tests on 35 oxides of other early transition metals with wide gaps, HSE06 lay 1.0 eV above the measured edge of absorption on average."}, "notes": ["The chromate ion also absorbs light below this gap, by an excitation within the ion, so the gap is no edge of absorption.", "HSE06's band edges were sought on its k-mesh, at points where the ground state's bands lie at or near their edges, and where its own levels pointed to a narrower gap. So a place that symmetry doesn't fix is usually taken from those bands, and is only rough.", "Real 4f levels can lie within the gap, and absorb light below it.", "Coordinates of k are in the reciprocal axes of the conventional cell.", "The remaining notes are on the crystal's structure and ground state.", "Nd is calculated as trivalent, with its 4f electrons held in the core, so their moment and levels are left out. Its PAW file is pslibrary's, regenerated with an added f projector that was set by agreement with VASP."], "values": {"band_gap_eV": 2.71, "gap_type": "indirect", "valence_top_at": "Γ", "conduction_bottom_at": "zone-boundary point k = (0, 0, 0.5)", "least_direct_gap_eV": 3.05, "least_direct_gap_at": "near k = (0.18, 0.42, 0)"}, "structure": {"cell": {"a": 10.155, "b": 7.341, "c": 6.75, "beta": 104.57}, "sites": [["Nd", "4i", 0.2253, 0, 0.1214], ["Cr", "4i", 0.3623, 0, 0.7348], ["Cl", "4i", 0.0186, 0, 0.7592], ["O", "4i", 0.2862, 0, 0.4943], ["O", "4i", 0.475, 0, 0.2365], ["O", "8j", 0.1848, 0.3229, 0.1441]], "relaxed_in": "r²SCAN", "starting_structure": "a calculated one from the Alexandria database"}, "ground_state": {"method": "r²SCAN", "program": "our DFT code", "energy_above_hull_meV_per_atom": 0, "band_gap_eV": 1.85, "magnetic_order_without_4f_moments": "none"}, "run_times": {"this_property": ["Our DFT code, HSE06 single point with band energies (14 atoms, 45 k-points, bands at 9 k-points): 2.9 min on 16 vCPUs (Intel Xeon)."]}}